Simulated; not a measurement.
{"formula": "Pd5PtCu4", "space_group": "P4/mmm", "property": "magnetic ground state among collinear orders", "method": {"name": "r²SCAN", "program": "dft", "known_error": "On metals with no moment on V to Ni or in an f shell in our tests, it told rightly whether a magnet has a net moment or is an antiferromagnet in 4 of 7, gave moments to 7 of 18 that have no magnetic order, and made weak magnets' moments several times too large. Its competing phases and elements may have used any of our builds. Put on one zero, their energies agreed within 0.13 meV per atom in nine of ten, but about one magnetic run in fifty ended in another state."}, "notes": ["The moments are spins alone, and a site's is that within a sphere whose radius is about 0.4 of its atom's shortest bond.", "A label such as Pd3 counts that element's sites, in the structure's order.", "The values with spin–orbit coupling rest on a further run, with no atom moved and the spins started along c. All the others leave it out."], "caution": "Some of these results are doubtful; see the notes after them.", "values": {"magnetic_order": "antiferromagnetic", "kind_of_order_is_decided_in_this_method": false, "net_moment_μB_per_formula_unit": 0.0, "site_moments_μB": {"Pd3": [0.19, -0.19], "Pt": [0.24, -0.24]}, "with_spin_orbit": {"sizes_of_spin_moments_μB": {"Pd": 0.0, "Pt": 0.0}}, "without_it_on_the_same_k_points": {"sizes_of_spin_moments_μB": {"Pd": {"from": 0.0, "to": 0.24}, "Pt": 0.32}}, "list_of_orders": [{"order": "the ground state's order (spins opposed in all of the Pd3–Pd3 pairs at 13.61 Å)", "energy_meV_per_magnetic_atom": 0.0}, {"order": "parallel spins (0.4 μB on Pt)", "energy_meV_per_magnetic_atom": 0}, {"order": "no moments", "energy_meV_per_magnetic_atom": 6.7}]}, "structure": {"cell": {"a": 2.758, "c": 17.905}, "sites": [["Pd", "1a", 0, 0, 0], ["Pd", "2g", 0, 0, 0.1945], ["Pd", "2g", 0, 0, 0.3886], ["Pt", "1d", 0.5, 0.5, 0.5], ["Cu", "2h", 0.5, 0.5, 0.0972], ["Cu", "2h", 0.5, 0.5, 0.2914]], "relaxed_in": "r²SCAN", "starting_structure": "a calculated one from the Alexandria database"}, "ground_state": {"method": "r²SCAN", "program": "dft", "energy_above_hull_meV_per_atom": 21}, "notes_on_the_results": {"notes": ["By their coarse meshes of k-points, the list's energies can be several meV off.", "The magnetic order is undecided, since the lowest states are too close to rank with confidence. One of them has a net moment of 0.8 μB per formula unit, and the values are for another. Spins are parallel out to 13.80 Å, and opposed in all of the Pd3–Pd3 pairs at 13.92 Å and in none at 14.07 Å. The spins form (001) layers 2.0 to 13.9 Å apart, three up and three down. DFT often gives a metal weak moments that the real one lacks, so this one's may not be real.", "This is the lowest state found from 19 collinear starts. The list's distances and energies, per magnetic atom, are from rougher runs with fewer k-points, on the structure relaxed from parallel spins. With the two compared states relaxed and with the full k-points, this state lies 2.4 meV per magnetic atom below parallel spins. The atoms that count as magnetic here are 2/5 of the Pd and all of the Pt.", "The moments vanish in a run with spin–orbit coupling, so the magnetic order that is given may exist only without it."]}}